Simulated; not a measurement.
{"formula": "AcRhSbO6", "space_group": "P-31c", "property": "magnetic ground state among collinear orders", "method": {"name": "r²SCAN", "program": "dft", "known_error": "On insulators without a U in our tests, it told rightly whether a magnet has a net moment or is an antiferromagnet in 124 of 135, missed measured ordered moments by 0.4 μB on average, and gave an order to 9 of 22 that really have none."}, "notes": ["The moments are spins alone, and a site's is that within a sphere whose radius is about 0.4 of its atom's shortest bond. That holds only a third to three quarters of a 4d or 5d ion's spin.", "The values with spin–orbit coupling rest on a further run, with no atom moved and the spins started along c. All the others leave it out.", "The magnetic orders were compared without spin–orbit coupling, which is strong on Rh, and can change which is lowest."], "caution": "Some of these results are doubtful; see the notes after them.", "values": {"magnetic_order": "ferromagnetic", "kind_of_order_is_decided_in_this_method": false, "net_moment_μB_per_formula_unit": 1.0, "magnetisation_T": 0.09, "site_moments_μB": {"Rh": 0.53, "O": [0.12, 0.03, 0.0]}, "with_spin_orbit": {"sizes_of_spin_moments_μB": {"Rh": 0.52}, "net_spin_moment_μB_per_formula_unit": 0.99}, "without_it_on_the_same_k_points": {"sizes_of_spin_moments_μB": {"Rh": 0.53}, "net_spin_moment_μB_per_formula_unit": 1.0}, "list_of_orders_from_another_structure_or_filling": [{"order": "parallel spins with another filling of the orbitals", "energy_meV_per_magnetic_atom": -15.6}, {"order": "spins opposed in 2/3 of the Rh–Rh pairs at 5.27 Å and 2/3 at 6.20 Å", "energy_meV_per_magnetic_atom": -12.0}, {"order": "parallel spins", "energy_meV_per_magnetic_atom": -3.9}, {"order": "spins opposed in none of the Rh–Rh pairs at 5.27 Å and half at 6.20 Å", "energy_meV_per_magnetic_atom": 7.4}]}, "structure": {"cell": {"a": 5.271, "c": 10.798}, "sites": [["Rh", "2c", "1/3", "2/3", 0.25], ["Ac", "2b", 0, 0, 0], ["Sb", "2d", "2/3", "1/3", 0.25], ["O", "12i", -0.0002, 0.374, 0.1473]], "relaxed_in": "r²SCAN", "starting_structure": "a calculated one from the Alexandria database"}, "ground_state": {"method": "r²SCAN", "program": "dft", "energy_above_hull_meV_per_atom": 35}, "notes_on_the_results": {"notes": ["By their coarse meshes of k-points, the list's energies can be several meV off.", "The runs in the list of orders had another structure, spin state or filling of the orbitals than the ground state, so their energies don't measure the coupling of its spins.", "The magnetic order is undecided, since the lowest states are too close to rank with confidence. One of them has opposed spins and no net moment, and the values are for another.", "This is the lowest state found from nine collinear starts. The list's distances and energies, per Rh, are from rougher runs with fewer k-points, on the structure to which parallel spins first relaxed. With the two compared states relaxed and with the full k-points, the best other state (spins opposed in none of the pairs at 5.27 Å and half at 6.20 Å) lies 0.1 meV per Rh higher. The list leaves out further states.", "Parallel spins gain 88 meV per Rh on leaving the crystal's symmetry, under which the electrons share a degenerate level's orbitals equally. That comes from filling some of those orbitals rather than others, together with the distortion, and mostly from the filling if the atoms hardly move.", "A distortion to a lower symmetry strains the crystal by up to 1.5% and shifts atoms by up to 0.05 Å, which is averaged out in the structure that is given. Before that averaging, Rh has 6 O (2 at 1.95, 2 at 2.02 and 2 at 2.03 Å).", "Without a U, the gap in r²SCAN of a compound with moments on an open d shell can be several times too narrow."]}}